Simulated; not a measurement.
{"formula": "Th(SeO3)2", "space_group": "P2_1/c", "property": "dielectric response", "method": {"name": "r²SCAN perturbation theory, at 0 K", "program": "dft", "known_error": "In our tests against measurements, in r²SCAN, electronic permittivities of main-group and closed-shell compounds were typically 4% too high (65 crystals), and static ones under 20 were 4% off (85, mostly measured at room temperature)."}, "notes": ["The indices and the reflectance, at normal incidence, hold well below the gap and above the vibrations, and the polarisability is by Clausius and Mossotti's relation. A single permittivity is a mean over directions, and the single index and the reflectance follow from the mean electronic permittivity. The principal indices are listed lowest first, and the birefringence is their spread.", "Tensors have x along a and y in the plane of a and b, and a Born tensor is that of the atom at its site's listed position, with a row for each direction of the field. An element's sites are numbered in the structure's order.", "The listed frequencies are harmonic, at Γ and transverse, with each degenerate set given once. Stability away from Γ wasn't calculated.", "The values leave out spin–orbit coupling.", "The remaining notes are on the crystal's structure and ground state.", "The gap in r²SCAN is typically 20 to 30% too narrow, by our tests."], "structure": {"cell": {"a": 7.206, "b": 10.872, "c": 8.734, "beta": 125.11}, "sites": [["Th", "4e", 0.245, 0.0983, 0.4843], ["Se", "4e", 0.1946, 0.7145, 0.9321], ["Se", "4e", 0.2884, 0.0673, 0.0663], ["O", "4e", 0.0122, 0.6022, 0.916], ["O", "4e", 0.06, 0.7425, 0.208], ["O", "4e", 0.1666, 0.0903, 0.1841], ["O", "4e", 0.3827, 0.6056, 0.9545], ["O", "4e", 0.4083, 0.2085, 0.0987], ["O", "4e", 0.4766, 0.0194, 0.7863]], "relaxed_in": "r²SCAN", "starting_structure": "a calculated one from the Materials Project"}, "values": {"static_permittivity": 11.0, "electronic_permittivity": 3.61, "ionic_permittivity": 7.4, "refractive_index": 1.9, "principal_refractive_indices": [1.846, 1.918, 1.938], "birefringence": 0.092, "reflectance_below_the_gap": 0.096, "electronic_polarisability_Å3_per_formula_unit": 15.6, "static_permittivity_tensor": [[11.4, 0, 0.35], [0, 12.6, 0], [0.35, 0, 9.08]], "electronic_permittivity_tensor": [[3.68, 0, 0], [0, 3.76, 0], [0, 0, 3.41]], "born_charges_e": [{"site": "Th", "mean": 5.95, "tensor": [[5.82, -0.38, -0.3], [-0.24, 6.35, -0.63], [0.29, -0.16, 5.68]]}, {"site": "Se1", "mean": 3.06, "tensor": [[3.27, -0.33, 0.36], [-0.05, 3.01, -1.0], [-0.1, -1.09, 2.91]]}, {"site": "Se2", "mean": 3.02, "tensor": [[3.33, -0.02, -0.04], [-0.12, 3.46, -0.42], [-0.13, -0.84, 2.27]]}, {"site": "O1", "mean": -2.08, "tensor": [[-3.04, -0.58, 0.16], [-0.34, -2.17, 0.01], [0.52, 0.47, -1.03]]}, {"site": "O2", "mean": -1.91, "tensor": [[-1.15, -0.37, -0.32], [-0.32, -1.68, -1.59], [-0.29, -0.75, -2.89]]}, {"site": "O3", "mean": -1.96, "tensor": [[-2.54, 0.32, 1.48], [0.06, -1.05, -0.07], [0.78, -0.18, -2.27]]}, {"site": "O4", "mean": -2.11, "tensor": [[-3.04, 0.97, -0.29], [0.39, -2.36, 0.13], [-0.56, 0.69, -0.92]]}, {"site": "O5", "mean": -1.96, "tensor": [[-1.19, -0.77, -0.15], [-0.28, -3.62, 0.15], [-0.03, 1.03, -1.07]]}, {"site": "O6", "mean": -2.02, "tensor": [[-1.44, 0.56, -0.9], [0.84, -1.94, 1.71], [-0.48, 0.79, -2.67]]}], "infrared_active_frequencies_cm-1": [45, 68, 73, 89, 98, 101, 106, 119, 123, 141, 145, 151, 153, 161, 168, 192, 198, 209, 213, 215, 220, 221, 227, 253, 257, 287, 289, 335, 348, 356, 361, 374, 379, 413, 420, 441, 442, 491, 502, 614, 616, 669, 675, 685, 707, 769, 771, 827, 827, 835, 840], "permittivity_that_each_adds": [0.04, 0.13, 0.21, 0.0, 0.35, 0.05, 0.55, 0.02, 0.27, 0.07, 0.21, 0.14, 0.06, 0.35, 0.62, 0.13, 0.36, 0.06, 0.06, 0.07, 0.85, 0.01, 0.26, 0.03, 0.24, 0.04, 0.09, 0.08, 0.1, 0.1, 0.0, 0.06, 0.11, 0.09, 0.02, 0.0, 0.07, 0.25, 0.01, 0.41, 0.01, 0.15, 0.33, 0.0, 0.18, 0.05, 0.04, 0.01, 0.03, 0.04, 0.01], "other_optical_frequencies_cm-1": [59, 64, 65, 77, 78, 89, 94, 95, 104, 125, 126, 134, 136, 147, 152, 161, 167, 175, 181, 184, 202, 209, 212, 221, 233, 240, 262, 262, 291, 292, 338, 352, 359, 366, 390, 392, 412, 413, 439, 445, 486, 496, 656, 656, 669, 677, 678, 700, 728, 827, 830, 838, 853, 858], "highest_polar_longitudinal_frequency_cm-1": 877}, "ground_state": {"method": "r²SCAN", "program": "dft", "energy_above_hull_meV_per_atom": 0, "magnetic_order": "none"}, "notes_on_the_results": {"notes": ["Of the 7.40 that the ions add to the mean permittivity, 0.85 comes from the vibration at 220 cm⁻¹ (kinetic energy 58% O, 25% Th and 17% Se) and 0.62 from that at 168 cm⁻¹ (41% Se, 32% O and 27% Th). The lowest vibration that adds 0.1 or more is at 68 cm⁻¹ (61% Th, 21% Se and 18% O), and adds 0.13. The polar vibrations' mean frequency, weighted by what each adds and taken over inverse squares, is 160 cm⁻¹. That leaves out those under 68 cm⁻¹, which together add only 0.04.", "The lowest optical vibration's kinetic energy is 51% Th, 31% Se and 17% O, and the highest one's 86% O and 14% Se.", "The structure's symmetry forbids piezoelectricity."]}, "run_times": {"this_property": ["r²SCAN DFPT Γ-point phonons, permittivity and Born charges with their ground state (36 atoms, 20 k-points, further k-points of its own for the field's response): 5.7 min on 16 vCPUs (Intel Xeon)."]}}